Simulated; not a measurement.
{"formula": "C4H7LiO2", "space_group": "P2_1/c", "property": "one free layer's structure and bands, and the energy to peel it off the crystal", "method": {"name": "r²SCAN+rVV10, with HSE06 for the gap that is marked so", "program": "dft", "known_error": "In our tests its exfoliation energies lay within the wide scatter of measurements for three crystals and 35% under the one measurement for a fourth, the gaps of 11 monolayers were on average a fifth narrower than tunnelling spectra give on a substrate (which itself narrows them), and the ionisation energies of three dichalcogenides were within 0.15 eV of the usual values on a substrate, so that with the narrow gaps their affinities came out 0.4 to 0.6 eV too large, while wide-gap BN's ionisation energy was 1.5 eV too small. Those tests were all without HSE06."}, "notes": ["The layer's values leave out spin–orbit coupling.", "The shortest contact between the crystal's layers is H–H.", "The layer was relaxed with about 14 Å of vacuum between its images, keeping its symmetry, and wasn't tested for distortions or unstable vibrations. Its cell is converged to about 0.3% by its stress, with any steps made between relaxations in fixed cells.", "The space group and the ground state are the bulk crystal's, as are the sizes of the errors in the later notes, though their warnings about the method hold for the layer too.", "The remaining notes are on the crystal's structure and ground state.", "The gap in r²SCAN+rVV10 is typically 20 to 30% too narrow, by our tests."], "caution": "Some of these results are doubtful; see the notes after them.", "values": {"exfoliation_energy_meV_per_Å2": 8.7, "exfoliation_energy_meV_per_atom": 7, "layer_band_gap_eV": 5.68, "layer_gap_is_direct": true, "layer_valence_top_at": "Γ", "layer_conduction_bottom_at": "Γ", "layer_band_gap_hse06_eV": 6.66, "layer_ionisation_energy_eV": 6.41, "layer_electron_affinity_eV": 0.73, "layer_magnetic_order": "none", "layer_thickness_between_outermost_nuclei_Å": 10.89, "layer_strain_when_freed_percent": {"least": -1.6, "greatest": 0.3}, "layer_spacing_in_the_crystal_Å": 11.57, "shortest_contact_between_layers_Å": 2.55}, "structure": {"free_layer": {"layer_group_in_its_standard_setting": "p2_1/b11", "cell": {"a": 4.906, "b": 8.456, "gamma": 90.0}, "columns": ["element", "x", "y", "height_Å"], "atoms": [["Li", 0.0996, 0.8553, -0.038], ["Li", 0.4004, 0.3553, -0.038], ["Li", 0.5996, 0.6447, 0.038], ["Li", 0.9004, 0.1447, 0.038], ["H", 0.6326, 0.2206, -5.447], ["H", 0.8674, 0.7206, -5.447], ["H", 0.1445, 0.5906, -5.195], ["H", 0.3555, 0.0906, -5.195], ["H", 0.1287, 0.7702, -4.307], ["H", 0.3713, 0.2702, -4.307], ["H", 0.7293, 0.4933, -3.981], ["H", 0.7707, 0.9933, -3.981], ["H", 0.7056, 0.6717, -3.107], ["H", 0.7944, 0.1717, -3.107], ["H", 0.2045, 0.4532, -2.952], ["H", 0.2955, 0.9532, -2.952], ["H", 0.1524, 0.6236, -2.016], ["H", 0.3476, 0.1236, -2.016], ["H", 0.6524, 0.8764, 2.016], ["H", 0.8476, 0.3764, 2.016], ["H", 0.7045, 0.0468, 2.952], ["H", 0.7955, 0.5468, 2.952], ["H", 0.2056, 0.8283, 3.107], ["H", 0.2944, 0.3283, 3.107], ["H", 0.2293, 0.0067, 3.981], ["H", 0.2707, 0.5067, 3.981], ["H", 0.6287, 0.7298, 4.307], ["H", 0.8713, 0.2298, 4.307], ["H", 0.6445, 0.9093, 5.195], ["H", 0.8555, 0.4094, 5.195], ["H", 0.1326, 0.2794, 5.447], ["H", 0.3674, 0.7794, 5.447], ["C", 0.0057, 0.6726, -4.694], ["C", 0.4943, 0.1726, -4.694], ["C", 0.6489, 0.0905, -3.572], ["C", 0.8511, 0.5905, -3.572], ["C", 0.044, 0.526, -2.51], ["C", 0.456, 0.026, -2.51], ["C", 0.593, 0.9309, -1.422], ["C", 0.907, 0.4309, -1.422], ["C", 0.093, 0.5691, 1.422], ["C", 0.407, 0.0691, 1.422], ["C", 0.544, 0.974, 2.51], ["C", 0.956, 0.474, 2.51], ["C", 0.1489, 0.4095, 3.572], ["C", 0.3511, 0.9095, 3.572], ["C", 0.5057, 0.8274, 4.694], ["C", 0.9943, 0.3274, 4.694], ["O", 0.6613, 0.4595, -1.144], ["O", 0.8387, 0.9595, -1.144], ["O", 0.0468, 0.3269, -0.818], ["O", 0.4532, 0.8269, -0.818], ["O", 0.5468, 0.1731, 0.818], ["O", 0.9532, 0.6731, 0.818], ["O", 0.1614, 0.0405, 1.144], ["O", 0.3386, 0.5405, 1.144]], "relaxed_in": "r²SCAN+rVV10"}, "bulk_crystal": {"cell": {"a": 11.589, "b": 4.889, "c": 8.596, "beta": 93.14}, "sites": [["Li", "4e", 0.0013, 0.0983, 0.1442], ["H", "4e", 0.1632, 0.139, 0.3812], ["H", "4e", 0.2428, 0.2297, 0.5506], ["H", "4e", 0.272, 0.7019, 0.363], ["H", "4e", 0.3504, 0.7248, 0.038], ["H", "4e", 0.3537, 0.1225, 0.2408], ["H", "4e", 0.4304, 0.2017, 0.4178], ["H", "4e", 0.4667, 0.5934, 0.8126], ["C", "4e", 0.1207, 0.5891, 0.0781], ["C", "4e", 0.2097, 0.0528, 0.4847], ["C", "4e", 0.3075, 0.6301, 0.9348], ["C", "4e", 0.3947, 0.0332, 0.3466], ["O", "4e", 0.0714, 0.048, 0.6805], ["O", "4e", 0.0971, 0.6639, 0.5486]], "relaxed_in": "r²SCAN+rVV10", "starting_structure": "a measured one from the Crystallography Open Database"}}, "ground_state": {"method": "r²SCAN+rVV10", "program": "dft", "energy_above_hull_meV_per_atom": 56, "magnetic_order": "none"}, "notes_on_the_results": {"notes": ["Where the edges lie is less sure than the gap, since other valleys may come close.", "In HSE06, by the DFT code, at the same positions and without spin–orbit coupling, the layer's gap is 6.66 eV, direct or nearly so. The crystal's gap in HSE06 is 7.00 eV.", "The lowest empty level lies so near the vacuum's that it may be a diffuse state, which spreads out from the layer's faces. Its depth, and so the gap and the affinity, can depend much on the functional."]}, "run_times": {"this_property": ["r²SCAN+rVV10 single point, 11 runs (56 atoms): from 8 s to 14 s (both of those: 45 k-points) on 16 vCPUs (AMD EPYC), summing to 1.9 min.", "r²SCAN+rVV10 relaxation in a fixed cell, 7 runs (56 atoms): from 14 s (15 k-points, cell with vacuum, 6 steps) to 29 s (15 k-points, cell with vacuum, 9 steps) on 16 vCPUs (AMD EPYC), summing to 2.4 min.", "r²SCAN+rVV10 single point with band energies, 2 runs (56 atoms, 15 k-points, cell with vacuum): 14 s (bands at 10 k-points) and 28 s (bands at 41 k-points) on 16 vCPUs (AMD EPYC).", "HSE06 single point with band energies (56 atoms, 6 k-points, bands at 2 k-points, cell with vacuum): 29 s on 32 vCPUs (AMD EPYC).", "HSE06 single point with band energies (56 atoms, 18 k-points, bands at 2 k-points): 31 s on 16 vCPUs (AMD EPYC).", "Together these used 1.7 vCPU-hours."]}}